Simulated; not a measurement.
{"formula": "Zr6Fe2Pt", "space_group": "Immm", "property": "magnetic ordering temperature, exchange couplings and magnons", "method": {"name": "r²SCAN linear response, with a classical Monte Carlo", "program": "The DFT code and UppASD 6.0.2"}, "notes": ["These values belong to the calculated collinear order, which may well not be the real one, and another order would have others.", "The spins are turned slightly, with all the electrons free to relax, and the energy is mapped on E = −Σ J e·e over pairs of unit vectors, so a positive J favours parallel spins.", "The model leaves out anisotropy, which can hold a collinear order against a small gain.", "The Curie–Weiss temperature is much rougher than an ordering temperature, and can have the wrong sign where couplings compete.", "A coupling's neighbours are the number of such pairs that an atom of its first site has, on average.", "An element's sites are numbered as they come in the structure.", "The values leave out spin–orbit coupling.", "The remaining notes are on the crystal's structure and ground state.", "r²SCAN puts the magnetic metals Cr, Fe and Co too low in energy beside many of their compounds, so one that has been made can seem unstable, most of all where that element is among its competing phases.", "r²SCAN can give a metal moments that are too large, or that the real one lacks, and can choose the wrong order."], "caution": "Some of these results are doubtful; see the notes after them.", "structure": {"cell": {"a": 8.699, "b": 8.736, "c": 9.174}, "sites": [["Zr", "8l", 0, 0.3052, 0.2456], ["Zr", "8m", 0.1916, 0, 0.1728], ["Zr", "8n", 0.2763, 0.312, 0], ["Fe", "4g", 0, 0.1612, 0], ["Fe", "4i", 0, 0, 0.3853], ["Pt", "2b", 0, 0.5, 0.5], ["Pt", "2d", 0.5, 0, 0.5]], "relaxed_in": "r²SCAN", "starting_structure": "a calculated one from the Alexandria database"}, "values": {"curie_temperature_K": null, "mean_field_temperature_K": null, "curie_weiss_temperature_K": 186, "model_keeps_the_order": false, "magnon_bandwidth_meV": null, "mean_spins_by_hirshfeld_partitioning_μB": {"Fe1": 0.43, "Fe2": 1.32}, "chief_couplings": [{"pair": "Fe2–Fe2", "distance_Å": 2.1, "neighbours": 1, "J_meV": 43.2}, {"pair": "Fe2–Fe2", "distance_Å": 6.65, "neighbours": 4, "J_meV": 0.7}, {"pair": "Fe1–Fe1", "distance_Å": 2.82, "neighbours": 1, "J_meV": -5.1}, {"pair": "Fe1–Fe2", "distance_Å": 3.81, "neighbours": 2, "J_meV": 0.5}, {"pair": "Fe1–Fe2", "distance_Å": 5.37, "neighbours": 4, "J_meV": 0.43}, {"pair": "Fe1–Fe2", "distance_Å": 5.81, "neighbours": 2, "J_meV": 2.0}]}, "ground_state": {"method": "r²SCAN", "program": "dft", "energy_above_hull_meV_per_atom": 113, "magnetic_order": "ferrimagnetic", "kind_of_order_is_decided_in_this_method": false}, "notes_on_the_results": {"notes": ["In this calculation it is a metal. The moments on Zr1 (0.23 μB), Zr2 (0.22 μB) and Zr3 (0.27 μB) count as induced, and not as spins. Induced moments are by Hirshfeld's partitioning. The spins of Fe1 and Fe2 are given the atoms' own moments, by Hirshfeld's partitioning, since the DFT code's figure for the moment that turns with each is much smaller, or of the other sign. The magnons depend on that choice, and are rough.", "All of one atom's couplings add up to: Fe1 +1.16, Fe2 +56.9 meV. The model fades them out between 12 and 24 Å, and each sum is of the faded ones, though the chief couplings are given whole.", "Cooled in UppASD, the model ends in a spiral or canted state, 0.59 meV per spin below this order. That gain is 3.9% of the cooled state's energy. In that state the Fe1–Fe1 pairs at 2.82 Å that are parallel in this order have a mean cosine of −0.30, and the Fe1–Fe2 pairs at 5.81 Å that are parallel in this order have a mean cosine of +0.59.", "In a classical Monte Carlo (UppASD) the cooled state orders at 39 K, against 192 K in mean field. Since that state isn't the collinear order that was calculated, neither of its temperatures is given as a value. Couplings from small turns may not hold so far from the calculated order, so they suggest only that turning some spins would lower it. Pairs with the small moments of Fe1 carry 33% of the couplings. Such moments change their size as they turn, which the model leaves out, so the temperatures are rough.", "The response is on a k-mesh of 256 points, with a smearing of 0.1 eV.", "A metal's distant couplings converge slowly. In our test on 142 metals of up to 16 atoms, by the force theorem, a k-mesh 1.5 times as fine, with the couplings faded out by 36 Å, changed the mean-field temperature by a median 1%. It changed those stiffnesses and magnon speeds that we would give as values by a median 3%, and one in ten by over 14%, and it reversed the order's stability against small turns in 9 of the metals.", "The remaining notes are on the crystal's structure and ground state.", "The magnetic order is undecided, since the lowest states are too close to rank with confidence."]}, "run_times": {"this_property": ["r²SCAN single point (18 atoms, 45 k-points, spin-polarised, light settings): 36 s on 4 vCPUs (Intel Xeon).", "r²SCAN single point with exchange couplings (18 atoms, 256 k-points, spin-polarised): 17 min on 16 vCPUs (Intel Xeon).", "UppASD, classical Heisenberg Monte Carlo temperature scan with the model's ground state (4 spins and 1,343 couplings per cell, supercells of some thousands of spins): 8.3 min on 2 vCPUs (AMD EPYC).", "Together these used 4.7 vCPU-hours."]}}